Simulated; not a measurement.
{"formula": "Ca3Pd3Tl2Pb", "space_group": "Amm2", "property": "electric field gradients and quadrupole couplings", "method": {"name": "r²SCAN", "program": "our DFT code", "known_error": "In our tests on 74 crystals, 83 quadrupole couplings of various elements lay typically 10% from the measured ones, and within 25% four times in five, though small ones can be far off."}, "notes": ["The gradients are for atoms at rest. Vzz is the tensor's principal value of largest size. A coupling is the size of eQVzz/h, for the isotope's tabulated quadrupole moment Q (Stone, IAEA, INDC(NDS)-0833, 2021). A site's number counts its element's sites in the structure's order.", "Spin–orbit coupling is left out, which can move the gradients at and beside Tl and Pb. In our tests it moved some heavy elements' by next to nothing, and Bi's in Bi₂Se₃ by over half.", "We haven't compared a gradient at Tl and Pb with measurement, so the known error doesn't cover it."], "caution": "Some of these results are doubtful; see the notes after them.", "values": {"sites": {"Ca1": {"Vzz_1e21_V_per_m2": 0.18, "asymmetry": 0.2, "Vzz_axis": "along c (towards a neighbouring Pd)", "isotope": "43Ca", "quadrupole_coupling_size_MHz": 0.178, "highest_NQR_line_MHz": 0.038}, "Ca2": {"Vzz_1e21_V_per_m2": 0.47, "asymmetry": 0.98, "isotope": "43Ca", "quadrupole_coupling_size_MHz": 0.46, "highest_NQR_line_MHz": 0.088}, "Pd1": {"Vzz_1e21_V_per_m2": 3.11, "asymmetry": 0.45, "isotope": "105Pd", "quadrupole_coupling_size_MHz": 49.7, "highest_NQR_line_MHz": 14.4}, "Pd2": {"Vzz_1e21_V_per_m2": 10.1, "asymmetry": 0.44, "isotope": "105Pd", "quadrupole_coupling_size_MHz": 161, "highest_NQR_line_MHz": 46.6}, "Tl": {"Vzz_1e21_V_per_m2": 4.16, "asymmetry": 0.71}, "Pb": {"Vzz_1e21_V_per_m2": -16.6, "asymmetry": 0.5}}}, "structure": {"cell": {"a": 3.988, "b": 13.488, "c": 7.755}, "sites": [["Ca", "2a", 0, 0, 0], ["Ca", "4d", 0, 0.2019, 0.3983], ["Pd", "2a", 0, 0, 0.6], ["Pd", "4e", 0.5, 0.165, 0.1017], ["Tl", "4e", 0.5, 0.1337, 0.7311], ["Pb", "2b", 0.5, 0, 0.3389]], "relaxed_in": "r²SCAN", "starting_structure": "a calculated one from the Open Quantum Materials Database"}, "ground_state": {"method": "r²SCAN", "program": "our DFT code", "energy_above_hull_meV_per_atom": 3, "magnetic_order": "none"}, "notes_on_the_results": {"notes": ["At Ca1, a coarser mesh of k-points changes the gradient by 14%.", "At Ca2, a coarser mesh of k-points changes the gradient by 5%.", "The gradient at Pd1 and Pd2 is what is left of large parts that cancel. In our repeats of gradients over 0.3 × 10²¹ V/m² that passed our other checks, our DFT code's and VASP's sizes differed by over a quarter at 3 of 36 sites of Pd and 12 of 55 of Pt.", "At Pd1, Pd2, Tl and Pb, a coarser mesh of k-points may change the gradient by up to a quarter, or by 0.04 × 10²¹ V/m² where it is small.", "Where the asymmetry is near 1, Vzz's sign and axis say little."]}, "run_times": {"this_property": ["Our DFT code, r²SCAN single point with electric field gradients, 2 runs (9 atoms): 30 s (1,040 k-points) and 50 s (1,920 k-points) on 16 vCPUs (Intel Xeon)."]}}